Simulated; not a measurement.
{"formula": "RhSbSe", "space_group": "P2_13", "property": "point defect", "of": {"defect": "N on Se's site"}, "method": {"name": "r²SCAN supercell at one k-point, searched from several starting structures in PBEsol, corrected for its size, and set against HSE06's band edges", "program": "VASP 6.6.1, with our DFT code for the band edges and the permittivity, and pydefect 0.10.1 for the correction", "known_error": "Twenty-four acceptors' levels were 0.26 eV from measured ones on average, and mostly too deep; formation energies were 0.5 eV off for Schottky and Frenkel pairs, nearly all in halides, and a like calculation of neutral oxygen vacancies was 0.8 eV off."}, "notes": ["Charges from +1 to −1 were calculated, in a supercell of 48 atoms whose images lie 10.8 Å apart. There, at one mean-value k-point, away from Γ, VASP relaxed nine defect structures with PBEsol, and then, with r²SCAN, the best at each charge that the defect held. A relaxation stops, often at its first step in the second functional, once it is predicted to gain under 4 meV more in the first or 8 meV in the second, and that gain is counted. One that runs out of steps may have up to 50 meV left. The size correction (after Kumagai and Oba) uses a static permittivity of 25.", "N₂ is taken as no richer than at 1000 K and 1 bar, and all else is at 0 K."], "caution": "Some of these results are doubtful; see the notes after them.", "values": {"host_band_gap_eV": 1.19, "stable_charges": [1, 0, -1], "transition_levels": [{"charges": "+1/0", "above_valence_band_eV": 0.19, "below_conduction_band_eV": 1.0}, {"charges": "0/-1", "above_valence_band_eV": 0.55, "below_conduction_band_eV": 0.64}], "formation_energy_with_fermi_level_at_valence_band_top_eV": {"+1": 3.79, "0": 3.98, "-1": 4.53}, "formation_energy_with_fermi_level_in_mid_gap_eV": 3.93, "growth_for_these_energies": {"favours_the_defect": "most", "chemical_potentials_from_elements_at_0_K_eV": {"N": -1.03, "Se": -0.86}, "in_equilibrium_with": ["N₂ gas at 1000 K and 1 bar", "solid RhSb from the Materials Project"]}, "unpaired_electrons": {"+1": 0, "0": 1, "-1": 0}, "capture_of_a_carrier": {"charge_before": 0, "captures": "electron", "zero_phonon_line_eV": 0.64, "relaxation_energy_eV": 0.41, "mean_phonon_energy_meV": 23, "huang_rhys_factor": 18.2, "classical_barrier_to_nonradiative_capture_eV": 0.03, "emission_peak_if_radiative_eV": null, "emission_width_at_300_K_eV": null}}, "structure": {"cell": {"a": 6.224}, "sites": [["Rh", "4a", 0.2539, 0.2539, 0.2539], ["Sb", "4a", 0.6271, 0.6271, 0.6271], ["Se", "4a", 0.8713, 0.8713, 0.8713]], "relaxed_in": "r²SCAN", "starting_structure": "a calculated one from the Materials Project"}, "ground_state": {"method": "r²SCAN", "program": "our DFT code", "energy_above_hull_meV_per_atom": 0, "magnetic_order": "none"}, "notes_on_the_results": {"notes": ["Aligned by the mean electrostatic potential, HSE06's valence-band top lies 0.24 eV below r²SCAN's, and its conduction-band bottom 0.07 eV above r²SCAN's, whose gap is 0.89 eV with the supercell's settings. These values leave out spin–orbit coupling, which narrows the ground state's gap by 0.05 eV. Unless it is said below, a deep level stays put while those edges move, so its depth changes by that edge's shift.", "At a charge of −1, it has 1 Sb at 2.12 Å and 3 Rh at 2.45 to 2.51 Å, where Se had 3 Rh at 2.57 Å and 1 Sb at 2.63 Å. At a charge of 0, with one unpaired electron and 57% of the atoms' spin on one N, it has 1 Sb at 2.16 Å and 2 Rh at 2.19 to 2.24 Å, where Se had 3 Rh at 2.57 Å and 1 Sb at 2.63 Å (of which 1 Rh is now 3.28 Å away), and lies 0.6 Å off the site. At a charge of +1, it has 2 Rh at 2.04 to 2.13 Å and 1 Sb at 2.22 Å, where Se had 3 Rh at 2.57 Å and 1 Sb at 2.63 Å (of which 1 Rh is now 3.38 Å away), and lies 0.7 Å off the site.", "At a charge of 0 the defect can capture an electron from the conduction-band bottom, which frees 0.64 eV. The atoms then move, by 4.3 amu^½ Å in mass-weighted distance, and give 0.41 eV to phonons, so the emission peaks at 0.23 eV. By the forces that set off that motion, the phonons' mean energy is 23 meV, and so the Huang–Rhys factor is 18. That makes the band 0.23 eV wide at half its height in the cold, and 0.35 eV at 300 K. The two states' parabolas cross 0.03 eV up, which is the classical barrier to capture without light. Any error in HSE06's gap passes into these energies. Stiff modes rule the phonons' mean energy, so the Huang–Rhys factor is a lower bound. By these energies so much of what the capture frees goes to phonons that it would hardly give light, so its peak and width are only for information. In our tests in GaN, this method's emission peaks were 0.15 to 0.9 eV too low.", "The level (+1/0) lies inside r²SCAN's own valence band, and would leave the gap if it moved with that edge to HSE06's. Only the nearest neighbours are listed, so longer bonds may be left out.", "The remaining notes are on the crystal's structure and ground state.", "Without spin–orbit coupling, a narrow gap in r²SCAN of a compound of Sb, Te, Hg or Tl can be too wide as well as too narrow."]}, "run_times": {"this_property": ["Our DFT code, HSE06 single point with band energies (12 atoms, 54 k-points, bands at 5 k-points): 1.7 min on 16 vCPUs (AMD EPYC).", "Our DFT code, HSE06 single point (12 atoms, 54 k-points): 33 s on 16 vCPUs (AMD EPYC).", "Our DFT code, r²SCAN single point with band energies (12 atoms, 5×5×5 k-mesh, bands at 4 k-points): 10 s on 4 vCPUs (AMD EPYC).", "Our DFT code, r²SCAN DFPT Γ-point phonons, permittivity and Born charges with their ground state (12 atoms, 5×5×5 k-mesh, further k-points of its own for the field's response): 73 s on 16 vCPUs (AMD EPYC).", "pydefect, finite-size charge corrections, 10 runs: 2 to 3 s each on 4 vCPUs, summing to 21 s.", "Its runs, timed or not, include those on the perfect crystal, and any on an element, but not those behind its hull of competing phases."]}}